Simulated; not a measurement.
{"formula": "TiV2Ir5", "space_group": "Pbam", "property": "Bader charges", "method": {"name": "r²SCAN, with Bader's analysis of the density", "program": "our DFT code", "known_error": "In our tests on over 100 crystals, our DFT code's and VASP's mean charges of an element differed by 0.01 e in the median, and by about 0.3 e at most, in perchlorates, where our DFT code's match a calculation with all the electrons."}, "notes": ["Sites are numbered by element in the order of the structure's list, and are given only where an element's atoms differ by 0.05 e or more.", "A Bader charge is not an oxidation state: in a salt it's usually smaller, and in an alloy it also counts how the atoms share the space.", "Our own script averages the atoms' charges, and gives any maximum of the density on a bond between two like atoms of a non-metal or metalloid to those atoms.", "Electrons between the atoms, as in an electride, count as an atom's unless the density has a maximum there.", "The values leave out spin–orbit coupling."], "caution": "The crystal's structure or ground state is in some doubt; see the notes after the results.", "structure": {"cell": {"a": 5.423, "b": 10.805, "c": 3.86}, "sites": [["Ti", "2a", 0, 0, 0], ["V", "4h", 0.2107, 0.3641, 0.5], ["Ir", "2c", 0, 0.5, 0], ["Ir", "4g", 0.0216, 0.7505, 0], ["Ir", "4h", 0.2348, 0.1232, 0.5]], "relaxed_in": "r²SCAN", "starting_structure": "a calculated one from the Alexandria database"}, "values": {"mean_charges_e": {"Ti": 1.55, "V": 1.3, "Ir": -0.83}, "charges_of_unlike_sites_e": {"Ir1": -0.88, "Ir2": -0.71, "Ir3": -0.92}, "mean_basin_volumes_Å3": {"Ti": 8.8, "V": 9.0, "Ir": 17.3}}, "ground_state": {"method": "r²SCAN", "program": "our DFT code", "energy_above_hull_meV_per_atom": 85, "magnetic_order": "ferromagnetic"}, "notes_on_the_results": {"notes": ["The remaining notes are on the crystal's structure and ground state.", "DFT often gives a metal weak moments that the real one lacks, so this one's may not be real."]}, "run_times": {"this_property": ["Our DFT code, r²SCAN single point with Bader charges (16 atoms, 420 k-points, spin-polarised): 91 s on 16 vCPUs (Intel Xeon)."]}}